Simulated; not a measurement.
{"formula": "Y2Pt6GaB", "space_group": "R-3m", "property": "orbital make-up of the electronic states", "method": {"name": "r²SCAN, with Löwdin's projections of the states", "program": "our DFT code", "known_error": "In our tests on 61 crystals, our DFT code and VASP agreed within 0.05 eV on a centre and 1 point on a share nine times in ten, but another choice of orbitals often changes a share by 10 to 60% of itself, and typically moves a centre by 0.1 eV, or by 0.3 for an early metal's d and 0.7 for a metal's p."}, "notes": ["Our DFT code projects the states on free atoms' orbitals, made orthogonal by Löwdin's method, and our own script averages over energy, so counts and shares are approximate.", "A shell's centre is the mean energy of the middle 80% of its filled states, over all its element's atoms, and its marks are the means around their 10% and 90% points. Its count includes its share of the bonds, so a formally empty shell has one too.", "Energies are from the Fermi level, and states are counted down to −12 eV, or −17 for Y 4d, Ga 4s, Ga 4p and B 2p. A shell may have gaps between its marks, so its centre is a mean and needn't be a level. Weight in a distant band can pull a mark far out, and the centre too.", "Densities of states are of both spins, and are converged to about 5%, except beside narrow peaks and in dips. Those at the Fermi level are averaged over about 0.1 eV, so beside a steep edge they take in its tail.", "The rest of the states lies in shells that aren't named, such as most elements' outer s, or in no orbital, as between the atoms. Most metals' empty p shells aren't projected on, so their neighbours' counts and shares take in part of that weight.", "The d shell of Y is wide enough to take in part of the neighbours' states, so its weight in the filled states and at the Fermi level can be too high.", "These states are calculated without spin–orbit coupling, which would split Pt 5d."], "structure": {"cell": {"a": 5.608, "c": 19.278}, "sites": [["Y", "6c", 0, 0, 0.2897], ["Pt", "18h", 0.1622, 0.8378, 0.1011], ["Ga", "3a", 0, 0, 0], ["B", "3b", 0, 0, 0.5]], "relaxed_in": "r²SCAN", "starting_structure": "a calculated one from the Alexandria database"}, "values": {"filled_shells": {"Y 4d": {"electrons_per_atom": 1.9, "centre_eV": -3.21, "lower_mark_eV": -6.1, "upper_mark_eV": -0.6}, "Pt 5d": {"electrons_per_atom": 8.9, "centre_eV": -3.68, "lower_mark_eV": -6.0, "upper_mark_eV": -1.8}, "Ga 4s": {"electrons_per_atom": 1.1, "centre_eV": -8.05, "lower_mark_eV": -9.6, "upper_mark_eV": -3.7}, "Ga 4p": {"electrons_per_atom": 2.4, "centre_eV": -4.16, "lower_mark_eV": -7.0, "upper_mark_eV": -1.1}, "B 2p": {"electrons_per_atom": 2.7, "centre_eV": -5.51, "lower_mark_eV": -7.9, "upper_mark_eV": -1.1}}, "states_at_the_fermi_level_per_eV_per_atom": 0.19, "mean_states_per_eV_per_atom_in_ranges_from_the_fermi_level": {"−1.5 to 0 eV": 0.35, "−0.3 to 0 eV": 0.19, "0 to 0.3 eV": 0.19, "0 to 1.5 eV": 0.37}, "shares_at_the_fermi_level_percent": {"Pt 5d": 32, "Y 4d": 29, "Ga 4p": 7, "B 2p": 4, "Ga 4s": 1, "the rest": 27}, "states_at_the_fermi_level_per_eV_per_atom_of_its_element": {"Y 4d": 0.27, "Pt 5d": 0.1, "Ga 4s": 0.013, "Ga 4p": 0.13, "B 2p": 0.07}}, "ground_state": {"method": "r²SCAN", "program": "our DFT code", "energy_above_hull_meV_per_atom": 27, "magnetic_order": "none"}, "repeats": [{"of": "the analysis of the shells", "report": ["Our own script projected VASP's r²SCAN states of our DFT code's structure on free atoms' orbitals, made orthogonal by Löwdin's method, so counts and shares are approximate.", "Filled states per atom, of the shells that this analysis covers, with their centre, and in brackets their mean energies around the 10% and the 90% mark: Y 4d, 1.9 electrons at −3.21 eV (−6.15 to −0.63); Pt 5d, 8.9 electrons at −3.68 eV (−5.99 to −1.84); Ga 4s, 1.1 electrons at −8.01 eV (−9.57 to −3.54); Ga 4p, 2.3 electrons at −4.12 eV (−7.03 to −1.05); B 2p, 2.7 electrons at −5.51 eV (−7.88 to −1.12).", "Energies are from the Fermi level, and states are counted down to −12 eV, or −17 for Y 4d, Ga 4s, Ga 4p and B 2p. A shell may have gaps between its marks, and a little weight in a distant band can pull either one far out. The d shell of Y is wide enough to take in part of its neighbours' states, so its count can be too high."]}, {"of": "the analysis of the Fermi level", "report": ["Our own script projected VASP's r²SCAN states of our DFT code's structure on free atoms' orbitals, made orthogonal by Löwdin's method, so counts and shares are approximate.", "States at the Fermi level, per eV and per atom of each element: Y 4d 0.263, Pt 5d 0.101, Ga 4s 0.013, Ga 4p 0.131 and B 2p 0.071. So the states there are 29% Y 4d, 33% Pt 5d, 1% Ga 4s, 7% Ga 4p, 4% B 2p and 27% in other orbitals. The d shell of Y is wide enough to take in part of its neighbours' states, so its share can be too high.", "All the states, of both spins, per eV and atom: 0.185 at the Fermi level. Below it they average 0.192 over 0.3 eV and 0.345 over 1.5 eV, and above it 0.191 and 0.371.", "Within 1.5 eV of the Fermi level, and averaged over about 0.1 eV, that density is highest (0.57) at the upper end of that range. It is lowest (0.18) at −0.10 eV."]}], "notes_on_the_results": {"notes": ["Within 1.5 eV of the Fermi level the density of states, per eV and atom and averaged over about 0.1 eV, is highest (0.57) at the upper end of that range. Within 1.5 eV of the Fermi level it is lowest (0.18) at −0.10 eV."]}, "run_times": {"this_property": ["Our DFT code, r²SCAN single point with density of states (10 atoms, 8×8×8 k-mesh, 14×14×14 k-mesh for the density of states): 25 s on 16 vCPUs (Intel Xeon)."]}}